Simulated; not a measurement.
{"formula": "Mg4Ir7Ge6", "space_group": "Im-3m", "property": "electric field gradients and quadrupole couplings", "method": {"name": "r²SCAN", "program": "dft", "known_error": "These runs use's own PAW data, which differ from the ground state's."}, "notes": ["The gradients are for atoms at rest. Vzz is the tensor's principal value of largest size. A coupling is the size of eQVzz/h, for the isotope's tabulated quadrupole moment Q (Stone, IAEA, INDC(NDS)-0833, 2021). A site's number counts its element's sites in the structure's order.", "Spin–orbit coupling is left out, which can move the gradients at and beside Ir. In our tests it moved some heavy elements' by next to nothing, and Bi's in Bi₂Se₃ by over half."], "caution": "Some of these results are doubtful; see the notes after them.", "values": {"sites": {"Mg": {"Vzz_1e21_V_per_m2": 2.98, "asymmetry": 0.0, "isotope": "25Mg", "quadrupole_coupling_size_MHz": 14.4, "highest_NQR_line_MHz": 4.31}, "Ir1": {"Vzz_1e21_V_per_m2": 0.0}, "Ir2": {"Vzz_1e21_V_per_m2": 3.54, "asymmetry": 0.0, "Vzz_axis": "along ⟨100⟩", "isotope": "191Ir", "quadrupole_coupling_size_MHz": 69.9, "highest_NQR_line_MHz": 34.9}, "Ge": {"Vzz_1e21_V_per_m2": -5.48, "asymmetry": 0.0, "isotope": "73Ge", "quadrupole_coupling_size_MHz": 26.0, "highest_NQR_line_MHz": 4.33}}}, "structure": {"cell": {"a": 8.094}, "sites": [["Mg", "8c", 0.25, 0.25, 0.25], ["Ir", "2a", 0, 0, 0], ["Ir", "12d", 0.25, 0, 0.5], ["Ge", "12e", 0.3095, 0, 0]], "relaxed_in": "r²SCAN", "starting_structure": "a calculated one from the Alexandria database"}, "ground_state": {"method": "r²SCAN", "program": "dft", "energy_above_hull_meV_per_atom": 0, "magnetic_order": "none"}, "notes_on_the_results": {"notes": ["By Löwdin's projections in the DFT code, Ir2's d orbitals hold 8.21 electrons, and dxy + dx²−y² − (dxz + dyz)/2 − dz² is +0.33, with z along the axis of Vzz. These counts move charge from anions to cations, so they compare only between sites with like neighbours, and to about 0.03 electron. A positive imbalance makes Vzz more positive, but uneven p orbitals, which aren't counted, often outweigh it.", "The gradient at Ir2 is less sure than the known error says.", "At Mg and Ge, a coarser mesh of k-points may change the gradient by up to a quarter, or by 0.04 × 10²¹ V/m² where it is small."]}, "run_times": {"this_property": ["r²SCAN single point with electric field gradients (17 atoms, 9×9×9 k-mesh): 57 s on 4 vCPUs (Intel Xeon).", "r²SCAN single point with electric field gradients on a coarser k-mesh as a check (17 atoms, 7×7×7 k-mesh): 53 s on 4 vCPUs (Intel Xeon).", "r²SCAN single point (17 atoms, 7×7×7 k-mesh): 28 s on 4 vCPUs (AMD EPYC).", "Together these used 9.2 vCPU-minutes."]}}